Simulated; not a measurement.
{"material": "amorphous Si₆₁Ca₃₉ oxide", "family": "silicate glasses and oxynitrides", "design": {"base": "Si", "second": "Ca", "second_percent": 39, "third": null, "third_percent": 0, "fourth": null, "fourth_percent": 0, "nitrogen": 0}, "nominal_atomic_percent": {"Ca": 14.94, "O": 61.69, "Si": 23.37}, "method": "One cell of this glass, which learned potentials quenched from the melt and DFT then relaxed. One cell's values scatter about the glass's. Springs kept the hot anions from pairing. So fast a quench leaves more disorder than a real glass has, and the composition may really crystallise or unmix. VASP then calculated the cells in r²SCAN+rVV10 at one k-point, without spin. A cell counts as relaxed if no force is over 0.15 eV/Å. A learned potential proposes how the ions follow a strain or a field, and directions in which it slides are pinned. That can leave one cell's modulus a fifth too high. The moduli are Voigt's averages, an upper bound. Neighbours are counted within 1.32 times the cation's usual distance to its three nearest anions, and their means are over the cations. The mean bond length averages each kind of bond's median. The formation energy is from the elements' crystals and molecules, whose runs had their own cutoff and k-meshes, with no correction. The electrons' responses are plain r²SCAN's. The spectrum is of independent electrons on a finer mesh, with the empty bands raised by HSE06's shift. Tauc's line is fitted where α is 30,000 to 200,000 per cm, and no gap is given where it ends well below the cells' lowest transitions. The index is at 633 nm, from ε∞ in a finite field, with that spectrum's dispersion.", "check_against_measurements": {"summary": "Against measurements on dense films and bulk glasses of oxides and oxynitrides, this method's mean error, and its root-mean-square error in a change, were: density 1% low and 5% (45 cases); Young's modulus 18% low and 21% (29 cases); index 1% high and 3% (34 cases); dielectric constant κ 3% low and 37% (76 cases); Tauc gap 13% low and 23% (31 cases, and 1 with no value). Over amorphous materials of all sorts, they were 1% high and 2% for 50 bond lengths, and 1% high and 13% for 53 coordination numbers. No formation energy or thermal conductivity was compared.", "properties": {"density": {"bar": "met", "least_change_taken_as_resolved": "12%"}, "Young's modulus": {"bar": "missed, with an error in a change of 21% (23% among films), against a bar of 11% and 64% for predicting no change", "least_change_taken_as_resolved": "26%"}, "refractive index": {"bar": "missed, with an error in a change of 4.1% among films, against a bar of 3.5% and 19% for predicting no change", "least_change_taken_as_resolved": "7%"}, "dielectric constant κ": {"bar": "missed, with an error in a change of 37% (45% among films), against a bar of 15% and 90% for predicting no change", "least_change_taken_as_resolved": "57%"}, "Tauc gap": {"bar": "missed, with an error in a change of 23%, against a bar of 9% and 39% for predicting no change", "least_change_taken_as_resolved": "26%"}, "mean bond length": {"bar": "missed, with an error in a change of 2.7% among films, against a bar of 2% and 22% for predicting no change", "least_change_taken_as_resolved": "4%"}, "mean coordination number": {"bar": "missed, with an error in a change of 13% (15% among films), against a bar of 10% and 69% for predicting no change", "least_change_taken_as_resolved": "17%"}}}, "atoms_in_the_cell": {"Ca": 15, "O": 63, "Si": 24}, "density_g_per_cm3": 2.794, "youngs_modulus_gpa": 77.606, "mean_coordination": 4.846, "mean_bond_length_angstrom": 2.004, "formation_energy_ev_per_atom": -3.159, "static_dielectric_constant": 7.519, "refractive_index": 1.622, "tauc_gap_ev": 6.596, "bulk_modulus_gpa": 59.671, "shear_modulus_gpa": 30.238, "electronic_dielectric_constant": 2.591, "hse06_gap_between_levels_at_gamma_ev": 5.74, "failures": [], "structure_from_the_learned_potential": {"cubic_cell_side_angstrom": 11.092, "positions_angstrom": {"Ca": [[9.271, 5.315, 7.414], [3.164, 7.797, 8.013], [3.292, 1.606, 4.953], [0.864, 6.205, 2.807], [0.101, 10.316, 3.477], [10.989, 8.654, 7.217], [5.491, 7.61, 2.572], [8.761, 6.955, 0.895], [2.764, 10.675, 10.9], [4.041, 4.548, 3.432], [5.084, 1.415, 1.804], [0.144, 3.57, 5.107], [0.546, 5.289, 9.695], [3.535, 3.534, 10.451], [9.188, 1.451, 7.988]], "O": [[7.36, 0.82, 0.48], [9.246, 10.635, 2.043], [7.117, 5.937, 6.543], [7.837, 1.5, 4.842], [9.2, 3.242, 6.25], [3.093, 1.71, 0.595], [4.093, 9.629, 6.685], [4.722, 9.183, 4.009], [6.111, 1.582, 9.37], [10.118, 10.431, 8.489], [6.944, 10.906, 3.047], [10.556, 7.756, 3.506], [9.623, 7.367, 6.061], [9.327, 3.302, 9.066], [8.992, 5.737, 9.765], [1.476, 3.31, 9.332], [0.753, 2.559, 1.343], [6.795, 5.846, 1.441], [2.584, 5.597, 10.728], [10.141, 4.234, 0.37], [3.288, 6.41, 2.1], [2.857, 2.594, 2.995], [7.203, 4.085, 4.771], [2.226, 0.05, 6.465], [8.632, 9.201, 4.226], [6.969, 7.665, 10.419], [4.606, 0.905, 7.297], [4.317, 3.675, 5.493], [0.376, 5.205, 7.064], [7.021, 10.242, 9.444], [2.288, 8.196, 0.382], [5.212, 3.629, 1.243], [2.589, 1.035, 8.755], [6.834, 2.459, 7.02], [5.995, 8.112, 6.059], [7.624, 3.727, 0.032], [10.631, 4.256, 2.972], [0.417, 9.679, 10.773], [5.571, 6.046, 4.189], [5.46, 7.019, 8.438], [3.032, 5.447, 7.156], [3.171, 9.805, 8.884], [4.582, 3.412, 8.148], [9.761, 0.533, 10.759], [6.289, 10.63, 5.621], [7.799, 8.116, 8.048], [0.319, 1.554, 7.411], [2.337, 2.917, 6.862], [9.104, 8.961, 10.35], [1.701, 0.199, 2.198], [5.035, 10.933, 0.073], [4.555, 7.375, 11.011], [0.901, 7.593, 9.211], [5.293, 1.461, 4.015], [11.071, 7.043, 0.579], [9.307, 2.154, 1.787], [7.506, 8.573, 1.897], [1.708, 5.3, 4.772], [10.88, 10.395, 5.782], [1.673, 7.511, 6.39], [5.692, 5.152, 10.259], [0.822, 1.444, 4.78], [8.173, 6.531, 4.117]], "Si": [[3.365, 10.88, 7.682], [9.303, 7.683, 4.531], [3.628, 3.953, 6.872], [1.639, 2.223, 8.205], [0.711, 0.549, 6.104], [6.96, 5.693, 4.836], [0.81, 8.059, 10.754], [2.066, 1.741, 1.864], [7.75, 2.881, 5.68], [6.607, 7.315, 7.26], [5.531, 2.064, 7.92], [6.355, 4.565, 0.62], [8.941, 4.212, 10.303], [10.16, 10.214, 10.045], [7.719, 8.789, 9.525], [10.477, 3.318, 1.694], [8.037, 9.734, 2.808], [6.546, 0.586, 4.429], [5.686, 6.745, 10.059], [1.611, 5.921, 6.272], [6.319, 0.295, 10.387], [5.177, 9.419, 5.498], [3.141, 6.786, 0.548], [8.9, 0.806, 1.021]]}}, "structure_relaxed_by_dft": {"cubic_cell_side_angstrom": 11.071, "positions_angstrom": {"Ca": [[9.249, 5.3, 7.402], [3.161, 7.785, 7.998], [3.292, 1.611, 4.961], [0.87, 6.202, 2.802], [0.119, 10.277, 3.463], [10.948, 8.626, 7.211], [5.473, 7.592, 2.556], [8.751, 6.934, 0.911], [2.755, 10.657, 10.887], [4.018, 4.539, 3.43], [5.06, 1.421, 1.818], [0.152, 3.565, 5.1], [0.543, 5.279, 9.663], [3.536, 3.519, 10.434], [9.176, 1.452, 7.971]], "O": [[7.35, 0.824, 0.486], [9.23, 10.615, 2.043], [7.1, 5.915, 6.521], [7.838, 1.483, 4.843], [9.189, 3.246, 6.234], [3.084, 1.708, 0.588], [4.08, 9.603, 6.671], [4.698, 9.161, 3.991], [6.081, 1.581, 9.367], [10.115, 10.425, 8.477], [6.926, 10.895, 3.037], [10.528, 7.746, 3.49], [9.599, 7.334, 6.046], [9.323, 3.301, 9.042], [8.97, 5.738, 9.741], [1.47, 3.299, 9.327], [0.757, 2.582, 1.351], [6.789, 5.83, 1.438], [2.592, 5.593, 10.673], [10.116, 4.24, 0.374], [3.266, 6.38, 2.089], [2.862, 2.571, 2.998], [7.187, 4.065, 4.736], [2.223, 0.051, 6.449], [8.594, 9.179, 4.225], [6.972, 7.645, 10.4], [4.597, 0.909, 7.271], [4.324, 3.672, 5.49], [0.377, 5.193, 7.059], [7.015, 10.229, 9.431], [2.293, 8.181, 0.371], [5.189, 3.62, 1.239], [2.588, 1.032, 8.736], [6.826, 2.459, 7.011], [5.989, 8.092, 6.036], [7.609, 3.704, 0.024], [10.607, 4.273, 2.981], [0.426, 9.669, 10.769], [5.543, 6.036, 4.175], [5.456, 7.008, 8.419], [3.027, 5.449, 7.149], [3.172, 9.782, 8.877], [4.575, 3.416, 8.141], [9.758, 0.55, 10.752], [6.277, 10.599, 5.612], [7.797, 8.106, 8.027], [0.318, 1.551, 7.391], [2.331, 2.924, 6.85], [9.098, 8.956, 10.342], [1.683, 0.192, 2.175], [5.023, 10.903, 0.093], [4.563, 7.358, 11.004], [0.882, 7.583, 9.192], [5.286, 1.471, 4.028], [11.059, 7.027, 0.595], [9.289, 2.164, 1.803], [7.485, 8.556, 1.884], [1.717, 5.287, 4.766], [10.853, 10.36, 5.766], [1.662, 7.508, 6.384], [5.686, 5.135, 10.233], [0.817, 1.438, 4.76], [8.149, 6.514, 4.095]], "Si": [[3.36, 10.857, 7.667], [9.275, 7.667, 4.517], [3.627, 3.958, 6.865], [1.633, 2.22, 8.191], [0.705, 0.538, 6.086], [6.937, 5.675, 4.813], [0.808, 8.047, 10.738], [2.057, 1.738, 1.859], [7.739, 2.875, 5.663], [6.603, 7.301, 7.239], [5.521, 2.064, 7.91], [6.343, 4.546, 0.617], [8.923, 4.209, 10.28], [10.153, 10.209, 10.036], [7.716, 8.773, 9.51], [10.454, 3.331, 1.702], [8.016, 9.716, 2.8], [6.536, 0.583, 4.427], [5.687, 6.729, 10.04], [1.606, 5.916, 6.262], [6.304, 0.293, 10.381], [5.16, 9.393, 5.481], [3.141, 6.769, 0.538], [8.886, 0.816, 1.032]]}}, "run_times": ["melt and quench on the learned potential PET-MAD-S 1.6 (with VASP's single points, to correct its pressure), 6 runs (99 to 102 atoms): 5,402 to 8,675 s each on 4 vCPUs (AMD EPYC).", "r²SCAN+rVV10 relaxation in VASP, 6 runs (99 to 102 atoms): 236 to 1,159 s each on 16 vCPUs (AMD EPYC, Intel Xeon).", "r²SCAN response to a field in VASP, 4 runs (99 to 102 atoms): 1,653 to 2,050 s each on 16 vCPUs (AMD EPYC).", "r²SCAN+rVV10 force constants in VASP, 4 runs (99 to 102 atoms): 532 to 876 s each on 16 vCPUs (AMD EPYC).", "r²SCAN+rVV10 elastic constants in VASP, 5 runs (99 to 102 atoms): 711 to 1,221 s each on 16 vCPUs (AMD EPYC, Intel Xeon).", "HSE06 levels in VASP, 4 runs (99 to 102 atoms): 136 to 216 s each on 16 vCPUs (AMD EPYC, Intel Xeon).", "r²SCAN optical spectrum in VASP, 4 runs (99 to 102 atoms): 484 to 942 s each on 16 vCPUs (AMD EPYC, Intel Xeon).", "r²SCAN+rVV10 elastic constants in VASP, with no result: 933 s on 16 vCPUs (AMD EPYC)."]}